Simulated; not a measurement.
{"formula": "LuY3O6", "space_group": "C2", "property": "point defect", "of": {"defect": "Cl on O's site", "site": ["O", "4c", 0.1417, 0.3798, 0.2587]}, "method": {"name": "r²SCAN supercell at one k-point, searched from several starting structures in PBEsol, corrected for its size, and set against HSE06's band edges", "program": "VASP 6.6.1, with our DFT code for the band edges and the permittivity, and pydefect 0.10.1 for the correction"}, "notes": ["The remaining notes are on the crystal's structure and ground state.", "The gap in r²SCAN is typically 20 to 30% too narrow, by our tests."], "caution": "Some of these results are doubtful; see the notes after them.", "structure": {"cell": {"a": 14.913, "b": 10.548, "c": 10.543, "beta": 134.99}, "sites": [["Lu", "2a", 0, 0, 0], ["Lu", "2a", 0, 0.498, 0], ["Lu", "4c", 0.249, 0.2819, 0.2166], ["Y", "2b", 0, 0.0636, 0.5], ["Y", "2b", 0, 0.5656, 0.5], ["Y", "4c", 0.0009, 0.2808, 0.2478], ["Y", "4c", 0.0005, 0.7827, 0.7504], ["Y", "4c", 0.2174, 0.5319, 0.4671], ["Y", "4c", 0.2187, 0.0319, 0.969], ["Y", "4c", 0.249, 0.7819, 0.2809], ["O", "4c", 0.0959, 0.6501, 0.2038], ["O", "4c", 0.0981, 0.4119, 0.4879], ["O", "4c", 0.0995, 0.1517, 0.995], ["O", "4c", 0.1017, 0.9104, 0.7087], ["O", "4c", 0.128, 0.9249, 0.2778], ["O", "4c", 0.1285, 0.423, 0.9793], ["O", "4c", 0.1301, 0.1409, 0.4787], ["O", "4c", 0.1305, 0.6427, 0.7814], ["O", "4c", 0.1395, 0.8818, 0.0202], ["O", "4c", 0.1409, 0.1842, 0.7626], ["O", "4c", 0.1417, 0.3798, 0.2587], ["O", "4c", 0.1432, 0.6863, 0.5239]], "relaxed_in": "r²SCAN", "starting_structure": "a guess, made by putting other elements into another crystal's structure, and relaxing or resizing it with learned potentials"}, "values": {"host_band_gap_eV": 5.59, "stable_charges": [1, 0], "further_charges_may_be_stable": true, "transition_levels": [{"charges": "+1/0", "above_valence_band_eV": null, "below_conduction_band_eV": null}], "formation_energy_with_fermi_level_at_valence_band_top_eV": {"+1": -2.68, "0": null, "-1": 7.91}, "formation_energy_with_fermi_level_in_mid_gap_eV": 0.12, "growth_for_these_energies": {"favours_the_defect": "most", "chemical_potentials_from_elements_at_0_K_eV": {"Cl": -3.86, "O": -6.43}, "in_equilibrium_with": ["elemental Lu", "solid Lu₂O₃ from the Materials Project", "solid Y₂O₃ from the Materials Project", "solid YOCl from the Materials Project"]}, "unpaired_electrons": {"+1": 0, "0": 1}}, "ground_state": {"method": "r²SCAN", "program": "our DFT code", "energy_above_hull_meV_per_atom": 2, "magnetic_order": "none"}, "notes_on_the_results": {"notes": ["Charges from +1 to −1 were calculated, in a supercell of 80 atoms whose images lie 10.5 Å apart. There, at one mean-value k-point, away from Γ, VASP relaxed 13 defect structures with PBEsol, and then, with r²SCAN, the best at each charge that the defect held. A relaxation stops, often at its first step in the second functional, once it is predicted to gain under 4 meV more in the first or 8 meV in the second, and that gain is counted. One that runs out of steps may have up to 50 meV left. The size correction (after Kumagai and Oba) uses a static permittivity of 12.7 to 12.9 by axis. Of three sites it is on the one that is lowest at a charge of +1, by 0.02 and 0.06 eV in PBEsol. Its other charges were started only there, and on another site its levels may differ. Of the twelve sites that O has, only three were calculated.", "Aligned by the mean electrostatic potential, HSE06's valence-band top lies 0.84 eV below r²SCAN's, and its conduction-band bottom 0.24 eV above r²SCAN's, whose gap is 4.51 eV with the supercell's settings. Unless it is said below, a deep level stays put while those edges move, so its depth changes by that edge's shift.", "It isn't known whether the defect can turn negative.", "At a charge of +1, it has 2 Lu at 2.46 to 2.73 Å, 2 Y at 2.58 Å and 3 O at 2.83 to 2.99 Å, where O had 2 Lu at 2.20 to 2.30 Å, 2 Y at 2.27 Å and 2 O at 2.85 to 2.93 Å, and lies 0.3 Å off the site. At a charge of 0 the defect has the localised electron. It is shared by two Y, which close from 3.73 to 3.52 Å and hold 29% and 17% of its orbital.", "These energies put the crystal 2 meV per atom above its competing phases of other formulas, which is within the functional's error, so it is taken as level with them, which narrows the chemical potentials' range or fixes them.", "The following capture's numbers are only for information, and aren't settled, since the energy of one of its two charges isn't. At a charge of 0 the defect can capture a hole from the valence-band top, which frees 4.63 eV. The atoms then move, by 2.9 amu^½ Å in mass-weighted distance, and give 1.19 eV to phonons, so the emission peaks at 3.44 eV. Of that relaxation, 0.31 eV is the correction for the cell's size, mostly for the ions' polarisation beyond it. The motion and its forces are only those within the cell. By the forces that set off that motion, the phonons' mean energy is 50 meV, and so the Huang–Rhys factor is 24. That makes the band 0.57 eV wide at half its height in the cold, and 0.66 eV at 300 K. The two states' parabolas cross 2.5 eV up, which is the classical barrier to capture without light. Any error in HSE06's gap passes into these energies.", "At a charge of −1 the extra electrons spread widely from each of the search's usual starting structures that settled in PBEsol, whose conduction band lies too low. So four distorted starting structures were relaxed again at a k-point where that band lies 0.47 eV higher. The lowest structure that kept those electrons localised was relaxed in r²SCAN at the usual k-point, and kept them there too.", "At a charge of 0 the electron is loosely trapped. In our tests such ones came out up to 1.1 eV deeper than in HSE06, so that charge's energy and levels aren't settled.", "These numbers aren't settled, and are only for information. With the Fermi level at the valence-band top, the formation energy came out at 1.95 eV at a charge of 0. A localised carrier's energy is from an orbital of the distorted cell without it, and moves with its band edge from r²SCAN to HSE06. Counted from the valence-band top, the runs put the level (+1/0) at 4.63 eV.", "Cl₂ and O₂ are taken as no richer than at 1000 K and 1 bar, and all else is at 0 K. With the Fermi level less than 2.68 eV above the valence-band top its energy is below zero, so it would form until it had pushed the Fermi level back.", "Only the nearest neighbours are listed, so longer bonds may be left out. HSE06 often makes so wide a gap too narrow, by a few tenths of an eV or, in the widest, by over 2 eV, so levels may lie further from one edge or both than is given, and one just inside the true gap may be missed. The edges' error also passes into the formation energies of charged states, and of those with a shallow or localised carrier."], "on_the_method": {"known_error": "Twenty donors' levels were 0.15 eV from measured ones on average, but the seven deeper than 0.1 eV were 0.4 off and the worst 1.4; formation energies were 0.5 eV off for Schottky and Frenkel pairs, nearly all in halides, and a like calculation of neutral oxygen vacancies was 0.8 eV off."}}, "run_times": {"this_property": ["Our DFT code, r²SCAN single point (40 atoms, 24 k-points): 16 s on 16 vCPUs (AMD EPYC).", "Our DFT code, HSE06 single point with band energies (40 atoms, 2×2×2 k-mesh, bands at 2 k-points): 5.1 min on 16 vCPUs (AMD EPYC).", "Our DFT code, r²SCAN single point with band energies (40 atoms, 32 k-points, bands at 4 k-points): 25 s on 16 vCPUs (AMD EPYC).", "Our DFT code, r²SCAN DFPT Γ-point phonons, permittivity and Born charges with their ground state (40 atoms, 24 k-points, further k-points of its own for the field's response): 5.0 min on 16 vCPUs (AMD EPYC).", "pydefect, finite-size charge corrections, 17 runs: 2 to 4 s each on 4 vCPUs, summing to 40 s.", "Its runs, timed or not, include those on the perfect crystal, and any on an element, but not those behind its hull of competing phases."]}}